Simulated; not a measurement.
{"formula": "CeZnSi", "space_group": "P-6m2", "property": "plasma frequency and Fermi velocity", "method": {"name": "r²SCAN", "program": "The DFT code and BoltzTraP2 26.3.1", "known_error": "In our tests on 28 metals, its plasma frequencies missed the measured ones by 13% in the median and were mostly too high, most of all in the magnets Fe and FeSn, at 1.7 and 2.6 times the measured."}, "notes": ["BoltzTraP2 interpolated the bands from 924 irreducible k-points. The sums over the Fermi surface are at 300 K, without spin–orbit coupling, averaged over magnetic domains. The plasma frequency is Drude's, unscreened. All electrons are taken to have one mean free path λ, which isn't calculated. Correlations that make electrons heavier are left out.", "These are the figures of the magnetic order that is given, and can change much with that order.", "Where Ce's 4f states lie at the Fermi level, their correlation can make the real velocity and plasma frequency far lower.", "The remaining notes are on the crystal's structure and ground state.", "r²SCAN leaves the 4f electron of trivalent Ce at the Fermi level, which can make an insulator a metal. A partly filled 4f shell has several states in r²SCAN, and a calculation can end in one that is up to 0.1 eV per atom above the lowest.", "r²SCAN can give a metal moments that are too large, or that the real one lacks, and can choose the wrong order."], "caution": "The crystal's structure or ground state is in some doubt; see the notes after the results.", "structure": {"cell": {"a": 4.169, "c": 4.301}, "sites": [["Ce", "1a", 0, 0, 0], ["Zn", "1d", "1/3", "2/3", 0.5], ["Si", "1f", "2/3", "1/3", 0.5]], "relaxed_in": "r²SCAN", "starting_structure": "a calculated one from the Materials Project"}, "values": {"plasma_frequency_eV": 2.35, "rms_fermi_velocity_1e5_m_per_s": 2.26, "resistivity_times_mean_free_path_1e-16_ohm_m2": 23.6, "lowest_plasma_frequency_eV": 2.31, "highest_plasma_frequency_eV": 2.37, "resistivity_times_mean_free_path_along_best_axis_1e-16_ohm_m2": 23.2, "resistivity_times_mean_free_path_along_worst_axis_1e-16_ohm_m2": 24.5}, "ground_state": {"method": "r²SCAN", "program": "dft", "energy_above_hull_meV_per_atom": 18, "magnetic_order": "antiferromagnetic", "kind_of_order_is_decided_in_this_method": false}, "notes_on_the_results": {"notes": ["The plasma frequency is 2.37 eV in the ab plane and 2.31 along c, with a root mean square of 2.35. On their own k-mesh, these sums have 0.89 states per eV and atom at the Fermi level.", "The resistivity times λ is 23.2 × 10⁻¹⁶ Ω m² in the ab plane and 24.5 along c, with a harmonic mean of 23.6.", "The remaining notes are on the crystal's structure and ground state.", "The crystal lies 18 meV per atom above another structure of this formula, one from our own calculations in space group P6_3/mmc.", "The magnetic order is undecided, since the states that were compared may fill their orbitals differently."]}, "run_times": {"this_property": ["r²SCAN single point with band energies, 7 runs (12 atoms, 360 k-points, spin-polarised): from 2.6 min (bands at 69 k-points) to 4.7 min (bands at 320 k-points) on 16 vCPUs, summing to 25 min.", "BoltzTraP2, band interpolation and Boltzmann transport, 4 runs (12 atoms, 18 bands): from 5 s (360 irreducible k-points) to 13 s (924 irreducible k-points) on 4 vCPUs (AMD EPYC), summing to 31 s.", "Together these used 6.8 vCPU-hours."]}}